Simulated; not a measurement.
{"formula": "KVO2(SO4)·H2O", "space_group": "P2_12_12_1", "property": "orbital make-up of the electronic states", "method": {"name": "r²SCAN, with Löwdin's projections of the states", "program": "our DFT code", "known_error": "In our tests on 61 crystals, our DFT code and VASP agreed within 0.05 eV on a centre and 1 point on a share nine times in ten, but another choice of orbitals often changes a share by 10 to 60% of itself, and typically moves a centre by 0.1 eV, or by 0.3 for an early metal's d and 0.7 for a metal's p."}, "notes": ["Our DFT code projects the states on free atoms' orbitals, made orthogonal by Löwdin's method, and our own script averages over energy, so counts and shares are approximate.", "A shell's centre is the mean energy of the middle 80% of its filled states, over all its element's atoms, and its marks are the means around their 10% and 90% points. Its count includes its share of the bonds, so a formally empty shell has one too.", "What a shell has below the lowest energy that is counted, as in the 2s bands of N, O and F, is left out, so its count can be short.", "Energies are from the valence-band top, and states are counted down to −12 eV, or −17 for K 3p. A shell may have gaps between its marks, so its centre is a mean and needn't be a level. Weight in a distant band can pull a mark far out, and the centre too.", "The shares of the highest filled and the lowest empty state are means over any states that are degenerate with them. Those within 0.3 eV can differ, since a flatter band nearby can outweigh that state.", "The rest of the states lies in shells that aren't named, such as most elements' outer s, or in no orbital, as between the atoms. Most metals' empty p shells aren't projected on, so their neighbours' counts and shares take in part of that weight.", "The remaining notes are on the crystal's structure and ground state.", "The gap in r²SCAN is typically 20 to 30% too narrow, by our tests."], "structure": {"cell": {"a": 4.628, "b": 10.798, "c": 11.481}, "sites": [["K", "4a", 0.2057, 0.0932, 0.0904], ["V", "4a", 0.1695, 0.298, 0.403], ["H", "4a", 0.1397, 0.054, 0.3455], ["H", "4a", 0.1939, 0.5741, 0.1543], ["S", "4a", 0.1401, 0.1656, 0.7996], ["O", "4a", 0.0115, 0.6145, 0.1712], ["O", "4a", 0.0366, 0.0466, 0.8454], ["O", "4a", 0.104, 0.7363, 0.7569], ["O", "4a", 0.1191, 0.801, 0.9859], ["O", "4a", 0.1393, 0.8638, 0.2086], ["O", "4a", 0.1937, 0.5686, 0.9242], ["O", "4a", 0.2559, 0.2442, 0.8912]], "relaxed_in": "r²SCAN", "starting_structure": "a calculated one from the Materials Project"}, "values": {"filled_shells": {"K 3p": {"electrons_per_atom": 6.0, "centre_eV": -10.73, "lower_mark_eV": -10.8, "upper_mark_eV": -10.7}, "V 3d": {"electrons_per_atom": 2.9, "centre_eV": -3.38, "lower_mark_eV": -5.3, "upper_mark_eV": -1.6}, "H 1s": {"electrons_per_atom": 0.3, "centre_eV": -6.81, "lower_mark_eV": -7.6, "upper_mark_eV": -3.9}, "S 3p": {"electrons_per_atom": 1.2, "centre_eV": -6.03, "lower_mark_eV": -7.2, "upper_mark_eV": -3.4}, "O 2p": {"electrons_per_atom": 4.8, "centre_eV": -2.75, "lower_mark_eV": -6.6, "upper_mark_eV": -0.5}}, "shares_within_0.3_eV_of_the_valence_band_top_percent": {"O 2p": 98, "V 3d": 1, "the rest": 1}, "shares_within_0.3_eV_of_the_conduction_band_bottom_percent": {"V 3d": 83, "O 2p": 15, "the rest": 2}, "shares_of_the_highest_filled_state_percent": {"O 2p": 98, "V 3d": 1, "the rest": 1}, "shares_of_the_lowest_empty_state_percent": {"V 3d": 86, "O 2p": 12, "the rest": 2}}, "ground_state": {"method": "r²SCAN", "program": "our DFT code", "energy_above_hull_meV_per_atom": 1, "magnetic_order": "none"}, "notes_on_the_results": {"notes": ["The highest energy at which K 3p holds most of the states is −10.66 eV, and the next band begins 1.40 eV above that."]}, "run_times": {"this_property": ["Our DFT code, r²SCAN single point with density of states (48 atoms, 54 k-points, 360-point k-mesh for the density of states): 3.1 min on 16 vCPUs (AMD EPYC)."]}}